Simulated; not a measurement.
{"formula": "Pt4CuZn", "space_group": "P4/mmm", "property": "relaxed structure and formation energy", "method": {"name": "r²SCAN", "program": "our DFT code", "known_error": "On alloys and other crystals with few anions or none in our tests, it missed measured formation enthalpies by 0.05 eV per atom and volumes by 1.5% on average. Its competing phases and elements may have used any of our builds. Put on one zero, their energies agreed within 0.13 meV per atom in nine of ten, but about one magnetic run in fifty ended in another state."}, "notes": ["A learned potential took the relaxation's first steps, and DFT finished it. No distortion of lower symmetry was looked for, except any that an order of spins or orbitals brings, so the crystal may be unstable against one.", "The values with spin–orbit coupling rest on a further run, with no atom moved. All the others leave it out. In our tests on six compounds, our DFT code and VASP differed by 0.01 eV per atom on average in the coupling's effect on the formation energy.", "The hull is built from a list of measured and predicted phases of these elements, in the same method. Most of those were relaxed by a learned potential and then loosely by DFT, which in a few left the potential's cell as it was.", "In our tests the cohesive energies of 22 transition metals missed by 0.4 eV per atom on average, and a compound carries its elements' errors in proportion.", "The states at the Fermi level are averaged over about 0.1 eV.", "A label such as Pt1 counts that element's sites, in the structure's order.", "The formation energy is relative to fcc Pt, fcc Cu and hcp Zn.", "Our list of phases has no other structure of this formula, so none was compared."], "values": {"formation_energy_eV_per_atom": -0.273, "energy_above_hull_meV_per_atom": 36, "cohesive_energy_eV_per_atom": 4.95, "band_gap_eV": 0.0, "states_at_fermi_level_per_eV_per_atom": 0.62, "unenhanced_sommerfeld_coefficient_mJ_per_K2_per_mol_of_atoms": 1.46, "density_g_per_cm3": 17.6, "volume_Å3_per_atom": 14.3, "magnetic_order": "none", "formation_energy_with_spin_orbit_eV_per_atom": -0.257, "band_gap_with_spin_orbit_eV": 0.0, "states_at_fermi_level_with_spin_orbit_per_eV_per_atom": 0.66, "dimensions_of_bonding": 3, "is_polar": false, "nearest_neighbours_Å": {"Pt–Cu": 2.64, "Pt–Zn": 2.66}, "neighbours": {"Pt1": "4 Zn at 2.66 Å and 8 Pt (4 at 2.76 and 4 at 2.83 Å) [cuboctahedron]", "Pt2": "4 Cu at 2.64 Å and 8 Pt (4 at 2.76 and 4 at 2.83 Å) [cuboctahedron]", "Cu": "8 Pt at 2.64 Å and 4 Cu at 2.76 Å [cuboctahedron]", "Zn": "8 Pt at 2.66 Å and 4 Zn at 2.76 Å [cuboctahedron]"}, "lowest_mixture_of_other_formulas": [{"formula": "Pt3Cu", "space_group": "Cmmm", "share_of_atoms": 0.458, "formation_energy_eV_per_atom": -0.141, "structure_is_from": "Alexandria"}, {"formula": "Pt4CuZn3", "space_group": "I4/mmm", "share_of_atoms": 0.333, "formation_energy_eV_per_atom": -0.532, "structure_is_from": "Alexandria"}, {"formula": "Pt15CuZn4", "space_group": "P4/mmm", "share_of_atoms": 0.208, "formation_energy_eV_per_atom": -0.32, "structure_is_from": "Alexandria"}], "energy_above_that_mixture_meV_per_atom": 36}, "structure": {"cell": {"a": 2.764, "c": 11.229}, "sites": [["Pt", "2g", 0, 0, 0.3395], ["Pt", "2h", 0.5, 0.5, 0.1574], ["Cu", "1a", 0, 0, 0], ["Zn", "1d", 0.5, 0.5, 0.5]], "relaxed_in": "r²SCAN", "before_relaxation": {"source": "a calculated one from the Alexandria database", "space_group": "P4/mmm", "cell": {"a": 2.783, "c": 11.428}, "sites": [["Pt", "2g", 0, 0, 0.3389], ["Pt", "2h", 0.5, 0.5, 0.1581], ["Cu", "1a", 0, 0, 0], ["Zn", "1d", 0.5, 0.5, 0.5]]}}, "notes_on_the_results": {"notes": ["No lower state came from starting with parallel spins."]}, "run_times": {"relaxation_and_ground_state": ["The learned potential PET-MAD, first guess at the structure, which DFT may not use (6 atoms): 14 s on 4 vCPUs (AMD EPYC).", "Our DFT code, r²SCAN single point, 5 runs (6 atoms): from 6 s (392 k-points, light settings) to 14 s (972 k-points) on 4 vCPUs (AMD EPYC), summing to 50 s.", "Our DFT code, r²SCAN relaxation (6 atoms, 484 k-points, 5 steps): 16 s on 4 vCPUs (AMD EPYC).", "Our DFT code, r²SCAN relaxation (6 atoms, 972 k-points, 5 steps): 7 s on 16 vCPUs (AMD EPYC).", "Our DFT code, r²SCAN single point with band energies (6 atoms, 512 k-points, bands at 241 k-points): 19 s on 4 vCPUs (AMD EPYC).", "Our DFT code, r²SCAN single point with density of states (6 atoms, 363 k-points, 2,904-point k-mesh for the density of states): 15 s on 4 vCPUs (AMD EPYC).", "Our DFT code, r²SCAN+SOC single point with density of states (6 atoms, 363 k-points, 2,904-point k-mesh for the density of states): 18 s on 16 vCPUs (AMD EPYC).", "Together these used 14 vCPU-minutes."]}}